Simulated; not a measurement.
{"formula": "Y3Rh2Pt", "space_group": "P4/mmm", "property": "Bader charges", "method": {"name": "r²SCAN, with Bader's analysis of the density", "program": "our DFT code", "known_error": "In our tests on over 100 crystals, our DFT code's and VASP's mean charges of an element differed by 0.01 e in the median, and by about 0.3 e at most, in perchlorates, where our DFT code's match a calculation with all the electrons."}, "notes": ["Sites are numbered by element in the order of the structure's list, and are given only where an element's atoms differ by 0.05 e or more.", "A Bader charge is not an oxidation state: in a salt it's usually smaller, and in an alloy it also counts how the atoms share the space.", "Our own script averages the atoms' charges, and gives any maximum of the density on a bond between two like atoms of a non-metal or metalloid to those atoms.", "Electrons between the atoms, as in an electride, count as an atom's unless the density has a maximum there.", "The values leave out spin–orbit coupling."], "values": {"mean_charges_e": {"Y": 1.66, "Rh": -1.63, "Pt": -1.72}, "charges_of_unlike_sites_e": {"Y1": 1.62, "Y2": 1.68}, "mean_basin_volumes_Å3": {"Y": 14.5, "Rh": 25.7, "Pt": 27.2}}, "structure": {"cell": {"a": 3.425, "c": 10.397}, "sites": [["Y", "1a", 0, 0, 0], ["Y", "2g", 0, 0, 0.3301], ["Rh", "2h", 0.5, 0.5, 0.1658], ["Pt", "1d", 0.5, 0.5, 0.5]], "relaxed_in": "r²SCAN", "starting_structure": "a calculated one from the Alexandria database"}, "ground_state": {"method": "r²SCAN", "program": "our DFT code", "energy_above_hull_meV_per_atom": 26, "magnetic_order": "none"}, "run_times": {"this_property": ["Our DFT code, r²SCAN single point with Bader charges (6 atoms, 726 k-points): 13 s on 4 vCPUs (AMD EPYC)."]}}